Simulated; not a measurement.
{"series": "Ions by the loss of Cl from MCl4(OH), in the gas", "what_changes": "the central atom, M", "about": "These values are gathered from the members' own records, and the series may have further members that aren't given here. A pair of members is compared in the methods that have both. The methods disagree on it if two put it in opposite orders, each by more than any stated margin, and it's otherwise too close to tell if one is within that margin. Signs are counted likewise. A percentage is null where the mean size is within the margin. Agreement between methods doesn't show that they're right.", "quantities": [{"quantity": "the threshold at 0 K of dissociative attachment, with the electron on what is lost, in eV", "methods_and_checks": ["A threshold is the least energy that an electron has to bring for the parts at rest, with no barrier or resonance calculated, and a negative one means that the step gives out energy. Single points in PySCF, in a triple-zeta basis with diffuse functions (quadruple zeta for CCSD(T)), on ωB97X-D3(BJ) structures, with a shared spin–orbit shift and, unless the value is vertical, zero-point energy. A member may never have been made. Each ion has the lowest form that any start reached. Other isomers weren't searched for, and may lie lower. Thresholds of attachment aren't checked against measurements."], "members": [{"member": "e⁻ + TaCl4(OH) → TaCl3(OH) + Cl⁻", "ωB97M-V": 0.16, "PBE0-D3(BJ)": 0.31, "r²SCAN-D4": 0.4, "B2GP-PLYP-D3(BJ)": 0.4, "CCSD(T)": 0.29}, {"member": "e⁻ + MoCl4(OH) → MoCl3(OH) + Cl⁻", "ωB97M-V": -1.51, "PBE0-D3(BJ)": -1.29, "r²SCAN-D4": -1.08, "B2GP-PLYP-D3(BJ)": -1.16, "CCSD(T)": -1.3}, {"member": "e⁻ + WCl4(OH) → WCl3(OH) + Cl⁻", "ωB97M-V": -0.5, "PBE0-D3(BJ)": -0.31, "r²SCAN-D4": -0.18, "B2GP-PLYP-D3(BJ)": -0.22, "CCSD(T)": -0.36}], "agreement": {"margin": 0.05, "all methods": {"on_each_member's_sign": {"agree": 3, "disagree": 0}, "on_each_pair's_order": {"agree": 3, "disagree": 0}}, "PBE0-D3(BJ) against ωB97M-V": {"on_each_member's_sign": {"agree": 3, "disagree": 0}, "on_each_pair's_order": {"agree": 3, "disagree": 0}, "mean_difference": 0.187, "mean_absolute_difference_as_percent_of_the_mean_size": 25.8, "mean_absolute_difference_in_changes_between_members_as_percent_of_their_mean_size": 4.2}, "r²SCAN-D4 against ωB97M-V": {"on_each_member's_sign": {"agree": 3, "disagree": 0}, "on_each_pair's_order": {"agree": 3, "disagree": 0}, "mean_difference": 0.33, "mean_absolute_difference_as_percent_of_the_mean_size": 45.6, "mean_absolute_difference_in_changes_between_members_as_percent_of_their_mean_size": 11.4}, "B2GP-PLYP-D3(BJ) against ωB97M-V": {"on_each_member's_sign": {"agree": 3, "disagree": 0}, "on_each_pair's_order": {"agree": 3, "disagree": 0}, "mean_difference": 0.29, "mean_absolute_difference_as_percent_of_the_mean_size": 40.1, "mean_absolute_difference_in_changes_between_members_as_percent_of_their_mean_size": 6.6}, "CCSD(T) against ωB97M-V": {"on_each_member's_sign": {"agree": 3, "disagree": 0}, "on_each_pair's_order": {"agree": 3, "disagree": 0}, "mean_difference": 0.16, "mean_absolute_difference_as_percent_of_the_mean_size": 22.1, "mean_absolute_difference_in_changes_between_members_as_percent_of_their_mean_size": 4.8}}}, {"quantity": "the threshold at 0 K of dissociative ionisation, in eV", "methods_and_checks": ["A threshold is the least energy that an electron has to bring for the parts at rest, with no barrier or resonance calculated, and a negative one means that the step gives out energy. Single points in PySCF, in a triple-zeta basis with diffuse functions (quadruple zeta for CCSD(T)), on ωB97X-D3(BJ) structures, with a shared spin–orbit shift and, unless the value is vertical, zero-point energy. A member may never have been made. Each ion has the lowest form that any start reached. Other isomers weren't searched for, and may lie lower. The check that follows covers only the members that are marked as within it. On 16 measured thresholds of dissociative ionisation (of halomethanes, three hydrides and three carbonyls), ωB97M-V is off by a mean of 0.25 eV (2.1%), which passes the limit of 3% that was set beforehand, as do its trends."], "members": [{"member": "e⁻ + TaCl4(OH) → TaCl3(OH)⁺ + Cl + 2 e⁻", "ωB97M-V": 10.53, "PBE0-D3(BJ)": 10.52, "r²SCAN-D4": 10.58, "B2GP-PLYP-D3(BJ)": 10.5, "CCSD(T)": 10.51}, {"member": "e⁻ + WCl4(OH) → WCl3(OH)⁺ + Cl + 2 e⁻", "ωB97M-V": 10.87, "PBE0-D3(BJ)": 10.83, "r²SCAN-D4": 10.86, "B2GP-PLYP-D3(BJ)": 10.82, "CCSD(T)": 10.84}], "agreement": {"margin": 0.05, "all methods": {"on_each_member's_sign": {"agree": 2, "disagree": 0}, "on_each_pair's_order": {"agree": 1, "disagree": 0}}, "PBE0-D3(BJ) against ωB97M-V": {"on_each_member's_sign": {"agree": 2, "disagree": 0}, "on_each_pair's_order": {"agree": 1, "disagree": 0}, "mean_difference": -0.025, "mean_absolute_difference_as_percent_of_the_mean_size": 0.2, "mean_absolute_difference_in_changes_between_members_as_percent_of_their_mean_size": 8.8}, "r²SCAN-D4 against ωB97M-V": {"on_each_member's_sign": {"agree": 2, "disagree": 0}, "on_each_pair's_order": {"agree": 1, "disagree": 0}, "mean_difference": 0.02, "mean_absolute_difference_as_percent_of_the_mean_size": 0.3, "mean_absolute_difference_in_changes_between_members_as_percent_of_their_mean_size": 17.6}, "B2GP-PLYP-D3(BJ) against ωB97M-V": {"on_each_member's_sign": {"agree": 2, "disagree": 0}, "on_each_pair's_order": {"agree": 1, "disagree": 0}, "mean_difference": -0.04, "mean_absolute_difference_as_percent_of_the_mean_size": 0.4, "mean_absolute_difference_in_changes_between_members_as_percent_of_their_mean_size": 5.9}, "CCSD(T) against ωB97M-V": {"on_each_member's_sign": {"agree": 2, "disagree": 0}, "on_each_pair's_order": {"agree": 1, "disagree": 0}, "mean_difference": -0.025, "mean_absolute_difference_as_percent_of_the_mean_size": 0.2, "mean_absolute_difference_in_changes_between_members_as_percent_of_their_mean_size": 2.9}}}, {"quantity": "the threshold at 0 K of dissociative attachment, with the electron on what remains, in eV", "methods_and_checks": ["A threshold is the least energy that an electron has to bring for the parts at rest, with no barrier or resonance calculated, and a negative one means that the step gives out energy. Single points in PySCF, in a triple-zeta basis with diffuse functions (quadruple zeta for CCSD(T)), on ωB97X-D3(BJ) structures, with a shared spin–orbit shift and, unless the value is vertical, zero-point energy. A member may never have been made. Each ion has the lowest form that any start reached. Other isomers weren't searched for, and may lie lower. Thresholds of attachment aren't checked against measurements."], "members": [{"member": "e⁻ + TaCl4(OH) → TaCl3(OH)⁻ + Cl", "note": "In ωB97M-V, TaCl3(OH)⁻ is a mixture of spins (⟨S²⟩ is 0.24, against 0.00 for a pure singlet), and no energy is corrected for that.", "ωB97M-V": 2.08, "PBE0-D3(BJ)": 2.39, "r²SCAN-D4": 2.51, "B2GP-PLYP-D3(BJ)": 2.39, "CCSD(T)": 2.08}, {"member": "e⁻ + WCl4(OH) → WCl3(OH)⁻ + Cl", "ωB97M-V": 0.97, "PBE0-D3(BJ)": 1.21, "r²SCAN-D4": 1.48, "B2GP-PLYP-D3(BJ)": 1.31, "CCSD(T)": 1.02}], "agreement": {"margin": 0.05, "all methods": {"on_each_member's_sign": {"agree": 2, "disagree": 0}, "on_each_pair's_order": {"agree": 1, "disagree": 0}}, "PBE0-D3(BJ) against ωB97M-V": {"on_each_member's_sign": {"agree": 2, "disagree": 0}, "on_each_pair's_order": {"agree": 1, "disagree": 0}, "mean_difference": 0.275, "mean_absolute_difference_as_percent_of_the_mean_size": 18.0, "mean_absolute_difference_in_changes_between_members_as_percent_of_their_mean_size": 6.3}, "r²SCAN-D4 against ωB97M-V": {"on_each_member's_sign": {"agree": 2, "disagree": 0}, "on_each_pair's_order": {"agree": 1, "disagree": 0}, "mean_difference": 0.47, "mean_absolute_difference_as_percent_of_the_mean_size": 30.8, "mean_absolute_difference_in_changes_between_members_as_percent_of_their_mean_size": 7.2}, "B2GP-PLYP-D3(BJ) against ωB97M-V": {"on_each_member's_sign": {"agree": 2, "disagree": 0}, "on_each_pair's_order": {"agree": 1, "disagree": 0}, "mean_difference": 0.325, "mean_absolute_difference_as_percent_of_the_mean_size": 21.3, "mean_absolute_difference_in_changes_between_members_as_percent_of_their_mean_size": 2.7}, "CCSD(T) against ωB97M-V": {"on_each_member's_sign": {"agree": 2, "disagree": 0}, "on_each_pair's_order": {"agree": 1, "disagree": 0}, "mean_difference": 0.025, "mean_absolute_difference_as_percent_of_the_mean_size": 1.6, "mean_absolute_difference_in_changes_between_members_as_percent_of_their_mean_size": 4.5}}}]}